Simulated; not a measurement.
{"material": "amorphous SiO₂/largely crystalline HfO₂ with an oxide layer of 75% Sr and 25% La", "family": "dipole layers between amorphous silica and largely crystalline hafnia", "design": {"dopant": "La", "codopant": "Sr", "share": 75}, "added_cations_1e14_per_cm2": {"La": 1.81, "Sr": 5.44}, "method": "Learned potentials made this structure. NEP89 quenched the two films, and PET-MAD relaxed them, and then, with every mass set to 25 u, melted the middle of the stack at 5000 K, held it at 3200 K for 4.5 ps, cooled it to 1400 K in 9 ps and then to 100 K, and relaxed it. r²SCAN at 500 eV (PAW, Γ point, dipole correction) then relaxed it for up to 12 steps, towards 0.12 eV/Å. Atoms tagged 0 stayed where the potentials put them, and those tagged 2 moved as one body. The undoped stacks' and crystalline oxides' values were calculated beforehand in the DFT code, with the same PAW files. A threshold shift is the vacuum step of a blank, which is the same stack with a layer of HfO₂, less this stack's.", "check_against_measurements": "This method missed its check: for six elements, differences between mean shifts were 0.32 V off, where 0.25 was allowed and predicting no change gives 0.44. That supports a large change's direction, and not its size. The other quantities are unchecked. Measured with Sr alone, in other stacks: the most negative of five caps of unknown dose (Kirsch et al., Applied Physics Letters, 2008), whose shifts were 0.25 to 0.6 V in size (Sivasubramani et al., VLSI Symposium 2007).", "limits": "There is no silicon channel, gate metal or fixed charge, and the layer was put at the interface by hand. The potentials have no explicit long-range electrostatics. PET-MAD's energies favour large dipoles more than r²SCAN's do, so it probably exaggerates differences between layers. The slab's free faces can set its gap. The melt's height is fixed by an assumed volume for each oxide, which the added thickness mostly repeats.", "note": "This is one small glass. Its step scatters from glass to glass by 0.6 to 1.2 V, depending on the layer, so only the mean of many is a prediction. A state's shares are as the DFT code divides it among the atoms, and another division would give other shares.", "zero_of_the_shifts": "The blank only adds HfO₂ to HfO₂, which should shift nothing, yet its vacuum step lies 0.26 ± 0.05 V from that of the stack with no layer, for an unknown cause. So the zero of these shifts is unsure by about that much, and those from the blank were mostly more negative than the measured ones.", "threshold_shift_of_all_cells_V": {"mean": -1.017, "standard_error": 0.077, "cells": 128, "mean_from_the_stack_with_no_layer": -0.752}, "r2SCAN": {"vacuum_step_hafnia_less_silica_eV": -0.724, "slab_gap_eV": 4.142, "highest_filled_state_shares": {"O": 0.94, "Si": 0.0, "Hf": 0.05, "Sr": 0.0, "La": 0.0}, "lowest_empty_state_shares": {"O": 0.63, "Si": 0.1, "Hf": 0.05, "Sr": 0.18, "La": 0.04}, "threshold_shift_V": -0.024, "largest_force_left_eV_per_angstrom": 0.279, "dopants": {"La": {"effective_coordination_number": 5.26, "oxygen_bond_angstrom": 2.415, "share_of_its_oxygens_on_Si": 0.58, "share_of_its_oxygens_on_Hf": 0.33}, "Sr": {"effective_coordination_number": 4.6, "oxygen_bond_angstrom": 2.494, "share_of_its_oxygens_on_Si": 0.55, "share_of_its_oxygens_on_Hf": 0.45}}, "Si_O_Si_bridges": 43, "oxygens_on_one_Si": 10, "O_O_bonds": 0}, "structure_from_the_learned_potentials": {"cell_angstrom": [10.5, 10.5, 29.0], "elements": "O Si Si O Si Si O O O O O O O O Si Si O Si O O Si O Si O O O O O O O O O Si Si Si Si O Si O O O O O O O O O Si Si Si O O Si O Si Si Si O O Si O Si O O O O O O O O Si O O O O Hf O Hf Hf O O Hf O O Hf O O O O O O O O O Hf O O O O Hf Hf O Hf Hf Hf O O Hf O Hf O O Hf Hf Hf O Hf O Hf Hf O Hf O O O O O O O O O O O O Hf O O Hf O O Hf Hf O O O Sr O Sr Sr O O La O Sr O Sr O Sr O O La", "tags": "00111101010010011110101010000111100000111001111110000100010111100000100121211221211121122222111212121221122221222221121211111112212111122221121211111111111111111", "positions_angstrom": [[3.792, 8.636, 7.576], [7.759, 6.128, 5.844], [9.744, 1.162, 9.346], [2.184, 8.343, 13.692], [10.452, 8.792, 8.84], [1.596, 10.391, 10.7], [2.529, 9.743, 5.647], [4.056, 5.04, 9.762], [0.84, 8.974, 7.451], [9.702, 7.353, 8.963], [9.82, 1.981, 7.979], [0.315, 0.647, 5.959], [1.735, 10.47, 12.267], [5.934, 2.507, 5.553], [5.158, 8.145, 8.318], [6.252, 10.405, 11.734], [8.024, 3.875, 11.92], [3.169, 1.293, 8.94], [0.615, 1.08, 10.21], [5.305, 6.587, 7.935], [2.433, 1.71, 15.473], [7.894, 6.068, 7.454], [3.093, 3.992, 10.6], [7.062, 10.428, 5.507], [6.535, 3.062, 9.658], [6.581, 5.103, 5.395], [7.075, 1.338, 7.705], [5.059, 8.904, 5.27], [7.426, 7.683, 5.434], [4.981, 8.27, 9.883], [6.866, 0.667, 12.952], [4.747, 9.778, 12.025], [7.964, 3.513, 10.367], [0.003, 4.905, 5.982], [1.467, 10.311, 6.732], [2.9, 5.617, 5.776], [6.392, 8.9, 7.575], [5.436, 4.038, 5.861], [1.694, 4.708, 10.89], [4.578, 7.056, 12.211], [2.39, 5.257, 13.643], [0.161, 3.307, 5.829], [8.515, 2.015, 5.656], [3.801, 3.622, 12.03], [2.188, 0.208, 14.861], [8.813, 2.09, 10.268], [3.043, 0.116, 10.042], [1.492, 9.771, 13.716], [6.114, 1.605, 8.991], [7.073, 1.446, 6.087], [10.377, 5.223, 7.581], [4.625, 1.343, 8.285], [3.629, 8.592, 5.941], [8.697, 4.799, 9.583], [6.535, 8.962, 5.936], [9.963, 1.967, 6.359], [4.356, 5.309, 8.2], [2.598, 2.738, 14.221], [9.2, 5.596, 5.261], [3.459, 4.035, 13.619], [0.974, 8.934, 10.164], [5.222, 8.28, 11.496], [9.424, 10.067, 9.024], [1.372, 5.433, 5.308], [4.016, 4.548, 5.189], [2.956, 5.472, 7.402], [5.168, 4.098, 7.476], [2.117, 0.875, 7.806], [10.382, 9.728, 13.9], [3.246, 7.139, 5.369], [9.157, 5.873, 8.434], [6.295, 0.556, 10.228], [4.264, 7.472, 23.811], [4.289, 3.834, 20.085], [0.767, 10.286, 23.766], [6.053, 0.212, 19.677], [2.549, 9.153, 18.206], [0.766, 3.666, 22.276], [4.267, 8.918, 22.289], [6.1, 1.565, 17.967], [6.019, 5.081, 21.794], [2.501, 5.228, 19.597], [7.737, 4.357, 20.1], [9.211, 6.822, 18.584], [4.266, 3.665, 22.278], [9.58, 3.975, 18.011], [3.76, 1.701, 16.418], [6.018, 10.331, 21.804], [0.766, 5.031, 23.751], [7.764, 10.285, 23.765], [7.768, 5.032, 23.751], [2.517, 5.08, 21.795], [9.458, 1.449, 17.935], [7.785, 1.201, 15.841], [2.524, 10.371, 19.761], [7.764, 2.228, 23.807], [7.803, 8.614, 16.253], [7.764, 7.472, 23.809], [7.759, 1.25, 19.952], [6.015, 6.328, 23.381], [7.757, 8.202, 18.213], [4.264, 2.226, 23.809], [0.766, 8.919, 22.291], [0.626, 2.713, 18.214], [7.795, 2.593, 17.26], [2.517, 2.551, 21.994], [9.516, 7.805, 21.999], [7.766, 8.919, 22.29], [9.515, 10.331, 21.809], [5.892, 5.154, 19.655], [6.015, 7.804, 21.998], [2.516, 10.332, 21.806], [9.515, 6.326, 23.381], [9.514, 1.084, 23.39], [2.516, 6.327, 23.381], [0.784, 9.17, 20.186], [9.594, 5.16, 19.651], [0.766, 2.228, 23.805], [9.449, 0.239, 19.73], [6.016, 1.08, 23.388], [0.508, 8.109, 16.508], [0.718, 7.886, 18.444], [9.551, 9.37, 18.286], [4.275, 9.189, 20.194], [6.374, 6.724, 18.451], [0.807, 6.335, 19.877], [5.911, 9.351, 18.192], [9.515, 2.552, 21.995], [4.27, 10.284, 23.763], [5.712, 4.135, 17.894], [4.267, 5.031, 23.751], [2.454, 6.611, 18.041], [0.737, 3.836, 20.085], [2.497, 3.707, 18.12], [4.248, 7.888, 18.383], [9.517, 5.08, 21.793], [6.014, 2.552, 21.994], [7.765, 3.667, 22.276], [2.517, 7.806, 21.999], [4.094, 1.176, 19.505], [4.345, 2.67, 18.164], [2.516, 1.082, 23.388], [7.73, 9.196, 20.104], [0.766, 7.472, 23.81], [2.892, 2.706, 9.64], [8.892, 8.129, 12.952], [0.933, 1.167, 19.498], [10.494, 4.266, 12.502], [5.802, 10.15, 15.914], [7.659, 3.916, 15.839], [4.818, 4.261, 14.436], [2.121, 6.9, 11.839], [4.22, 6.378, 19.809], [6.832, 2.878, 13.83], [6.853, 8.776, 11.629], [2.392, 6.909, 15.574], [10.467, 6.568, 12.434], [6.089, 5.735, 16.023], [4.556, 7.668, 16.448], [1.09, 2.005, 16.338], [9.719, 10.23, 16.108]]}, "structure_after_r2SCAN": {"cell_angstrom": [10.5, 10.5, 29.0], "elements": "O Si Si O Si Si O O O O O O O O Si Si O Si O O Si O Si O O O O O O O O O Si Si Si Si O Si O O O O O O O O O Si Si Si O O Si O Si Si Si O O Si O Si O O O O O O O O Si O O O O Hf O Hf Hf O O Hf O O Hf O O O O O O O O O Hf O O O O Hf Hf O Hf Hf Hf O O Hf O Hf O O Hf Hf Hf O Hf O Hf Hf O Hf O O O O O O O O O O O O Hf O O Hf O O Hf Hf O O O Sr O Sr Sr O O La O Sr O Sr O Sr O O La", "tags": "00111101010010011110101010000111100000111001111110000100010111100000100121211221211121122222111212121221122221222221121211111112212111122221121211111111111111111", "positions_angstrom": [[3.792, 8.636, 7.576], [7.759, 6.128, 5.844], [9.682, 1.179, 9.346], [1.496, 8.325, 13.628], [10.423, 8.817, 8.816], [1.549, 10.458, 10.679], [2.529, 9.743, 5.647], [4.009, 5.079, 9.754], [0.84, 8.974, 7.451], [9.71, 7.358, 8.949], [9.82, 1.981, 7.979], [0.315, 0.647, 5.959], [1.611, 10.403, 12.24], [5.934, 2.507, 5.553], [5.158, 8.145, 8.318], [6.426, 10.376, 11.706], [7.818, 3.954, 11.826], [3.152, 1.363, 8.909], [0.548, 1.132, 10.211], [5.305, 6.587, 7.935], [1.474, 1.838, 15.061], [7.894, 6.068, 7.454], [2.884, 4.063, 10.401], [7.062, 10.428, 5.507], [6.44, 3.039, 9.627], [6.581, 5.103, 5.395], [7.075, 1.338, 7.705], [5.059, 8.904, 5.27], [7.426, 7.683, 5.434], [4.969, 8.306, 9.895], [7.115, 0.752, 12.81], [4.854, 9.915, 12.087], [7.856, 3.534, 10.302], [0.003, 4.905, 5.982], [1.467, 10.311, 6.732], [2.9, 5.617, 5.776], [6.392, 8.9, 7.575], [5.436, 4.038, 5.861], [1.499, 4.812, 10.626], [4.404, 7.237, 12.31], [2.071, 5.238, 13.352], [0.161, 3.307, 5.829], [8.515, 2.015, 5.656], [3.462, 3.505, 11.826], [1.534, 0.251, 14.721], [8.752, 2.138, 10.241], [3.016, 0.296, 10.117], [0.893, 9.79, 13.575], [6.106, 1.56, 8.982], [7.073, 1.446, 6.087], [10.377, 5.223, 7.581], [4.625, 1.343, 8.285], [3.629, 8.592, 5.941], [8.662, 4.781, 9.538], [6.535, 8.962, 5.936], [9.963, 1.967, 6.359], [4.356, 5.309, 8.2], [1.747, 2.717, 13.693], [9.2, 5.596, 5.261], [2.906, 3.874, 13.356], [0.99, 9.0, 10.082], [5.177, 8.358, 11.532], [9.388, 10.084, 8.995], [1.372, 5.433, 5.308], [4.016, 4.548, 5.189], [2.956, 5.472, 7.402], [5.168, 4.098, 7.476], [2.117, 0.875, 7.806], [9.804, 9.912, 13.542], [3.246, 7.139, 5.369], [9.157, 5.873, 8.434], [6.375, 0.486, 10.174], [3.171, 7.827, 23.154], [3.195, 4.224, 19.455], [-0.326, 10.641, 23.11], [4.99, 0.577, 19.036], [1.422, 9.494, 17.53], [-0.327, 4.021, 21.62], [3.174, 9.273, 21.632], [5.047, 2.073, 17.602], [4.925, 5.436, 21.138], [1.413, 5.588, 18.998], [6.651, 4.676, 19.414], [8.064, 7.2, 18.016], [3.172, 4.02, 21.622], [8.564, 4.371, 17.376], [2.692, 2.004, 16.072], [4.925, 10.686, 21.148], [-0.328, 5.386, 23.094], [6.671, 10.64, 23.109], [6.675, 5.387, 23.095], [1.423, 5.435, 21.139], [8.354, 1.862, 17.252], [6.466, 1.618, 15.391], [1.435, 10.703, 19.095], [6.67, 2.583, 23.15], [6.732, 8.897, 15.502], [6.67, 7.827, 23.153], [6.752, 1.549, 19.35], [4.922, 6.682, 22.724], [6.676, 8.588, 17.514], [3.171, 2.581, 23.153], [-0.327, 9.274, 21.635], [-0.432, 3.074, 17.561], [6.693, 3.075, 16.783], [1.424, 2.906, 21.337], [8.423, 8.16, 21.343], [6.673, 9.274, 21.633], [8.422, 10.686, 21.153], [4.828, 5.563, 19.011], [4.922, 8.159, 21.342], [1.422, 10.687, 21.15], [8.422, 6.681, 22.725], [8.421, 1.439, 22.734], [1.422, 6.682, 22.724], [-0.356, 9.534, 19.517], [8.503, 5.525, 19.017], [-0.327, 2.583, 23.149], [8.41, 0.539, 19.03], [4.922, 1.435, 22.731], [-0.678, 7.839, 15.829], [-0.402, 8.181, 17.748], [8.51, 9.743, 17.459], [3.186, 9.529, 19.524], [5.291, 7.144, 17.852], [-0.302, 6.706, 19.222], [4.833, 9.765, 17.479], [8.422, 2.908, 21.339], [3.177, 10.639, 23.106], [4.664, 4.553, 17.265], [3.174, 5.386, 23.095], [1.412, 6.995, 17.524], [-0.336, 4.19, 19.438], [1.4, 4.142, 17.44], [3.17, 8.226, 17.778], [8.424, 5.435, 21.137], [4.921, 2.907, 21.338], [6.671, 4.022, 21.62], [1.423, 8.161, 21.342], [2.981, 1.529, 18.946], [3.293, 3.066, 17.662], [1.423, 1.437, 22.732], [6.677, 9.532, 19.397], [-0.327, 7.827, 23.154], [2.776, 2.84, 9.358], [8.667, 7.75, 13.633], [-0.135, 1.52, 18.805], [10.286, 4.121, 12.26], [4.502, 10.129, 15.088], [6.777, 4.329, 15.305], [4.142, 3.921, 14.328], [1.748, 6.973, 11.737], [3.149, 6.74, 19.22], [6.191, 3.034, 13.382], [6.838, 8.72, 11.675], [1.314, 6.615, 15.234], [10.231, 6.419, 12.485], [5.043, 6.029, 15.293], [3.48, 7.881, 15.862], [0.028, 2.25, 15.662], [8.338, 10.813, 15.289]]}, "run_times": ["melt and quench of 2 cells with the learned potential PET-MAD, 64 runs (161 atoms): 2,054 to 5,359 s each on 4 vCPUs (AMD EPYC, Intel Xeon).", "r²SCAN relaxation, 128 runs (161 atoms): 134 to 1,491 s each on 16 vCPUs (AMD EPYC, Intel Xeon).", "HSE06 single point, 4 runs (161 atoms): 350 to 534 s each on 16 vCPUs (AMD EPYC)."]}